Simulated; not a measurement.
{"formula": "C16H16N2O2S", "space_group": "P-1", "property": "electric field gradients and quadrupole couplings", "method": {"name": "r²SCAN+rVV10", "program": "dft", "known_error": "In our tests on 74 crystals, 83 quadrupole couplings of various elements lay typically 10% from the measured ones, and within 25% four times in five, though small ones can be far off."}, "notes": ["The gradients are for atoms at rest. Vzz is the tensor's principal value of largest size. A coupling is the size of eQVzz/h, for the isotope's tabulated quadrupole moment Q (Stone, IAEA, INDC(NDS)-0833, 2021). A site's number counts its element's sites in the structure's order.", "Our tests had no ²H, and no ¹⁴N in a molecule. Where water or a CH₃, NH₃ or NH₄ group turns, a measured coupling is an average, and can be far smaller.", "The remaining notes are on the crystal's structure and ground state.", "In a crystal of molecules, the gap in r²SCAN+rVV10 was typically 35 to 45% narrower than by G₀W₀ in our tests."], "caution": "Some of these results are doubtful; see the notes after them.", "values": {"sites": {"C1": {"Vzz_1e21_V_per_m2": 4.72, "asymmetry": 0.05}, "C2": {"Vzz_1e21_V_per_m2": 2.06, "asymmetry": 0.3}, "C3": {"Vzz_1e21_V_per_m2": -3.72, "asymmetry": 0.13}, "C4": {"Vzz_1e21_V_per_m2": 3.62, "asymmetry": 0.15}, "C5": {"Vzz_1e21_V_per_m2": 1.95, "asymmetry": 0.37}, "C6": {"Vzz_1e21_V_per_m2": 3.17, "asymmetry": 0.1}, "C7": {"Vzz_1e21_V_per_m2": -1.4, "asymmetry": 0.97}, "C8": {"Vzz_1e21_V_per_m2": 3.3, "asymmetry": 0.83}, "C9": {"Vzz_1e21_V_per_m2": 2.7, "asymmetry": 0.34}, "C10": {"Vzz_1e21_V_per_m2": 2.71, "asymmetry": 0.22}, "C11": {"Vzz_1e21_V_per_m2": -2.92, "asymmetry": 0.3}, "C12": {"Vzz_1e21_V_per_m2": 2.66, "asymmetry": 0.29}, "C13": {"Vzz_1e21_V_per_m2": 2.81, "asymmetry": 0.15}, "C14": {"Vzz_1e21_V_per_m2": 2.4, "asymmetry": 0.44}, "C15": {"Vzz_1e21_V_per_m2": 0.73, "asymmetry": 0.56}, "C16": {"Vzz_1e21_V_per_m2": -2.16, "asymmetry": 0.88}, "H1": {"Vzz_1e21_V_per_m2": 2.59, "asymmetry": 0.08, "isotope": "2H", "quadrupole_coupling_size_MHz": 0.179, "highest_NQR_line_MHz": 0.138}, "H2": {"Vzz_1e21_V_per_m2": 2.83, "asymmetry": 0.1, "isotope": "2H", "quadrupole_coupling_size_MHz": 0.195, "highest_NQR_line_MHz": 0.151}, "H3": {"Vzz_1e21_V_per_m2": 2.78, "asymmetry": 0.03, "isotope": "2H", "quadrupole_coupling_size_MHz": 0.192, "highest_NQR_line_MHz": 0.146}, "H4": {"Vzz_1e21_V_per_m2": 2.9, "asymmetry": 0.09, "isotope": "2H", "quadrupole_coupling_size_MHz": 0.201, "highest_NQR_line_MHz": 0.155}, "H5": {"Vzz_1e21_V_per_m2": 2.76, "asymmetry": 0.04, "isotope": "2H", "quadrupole_coupling_size_MHz": 0.191, "highest_NQR_line_MHz": 0.145}, "H6": {"Vzz_1e21_V_per_m2": 2.94, "asymmetry": 0.07, "isotope": "2H", "quadrupole_coupling_size_MHz": 0.203, "highest_NQR_line_MHz": 0.156}, "H7": {"Vzz_1e21_V_per_m2": 2.65, "asymmetry": 0.23, "isotope": "2H", "quadrupole_coupling_size_MHz": 0.183, "highest_NQR_line_MHz": 0.148}, "H8": {"Vzz_1e21_V_per_m2": 2.85, "asymmetry": 0.08, "isotope": "2H", "quadrupole_coupling_size_MHz": 0.197, "highest_NQR_line_MHz": 0.151}, "H9": {"Vzz_1e21_V_per_m2": 2.89, "asymmetry": 0.07, "isotope": "2H", "quadrupole_coupling_size_MHz": 0.2, "highest_NQR_line_MHz": 0.153}, "H10": {"Vzz_1e21_V_per_m2": 2.96, "asymmetry": 0.07, "isotope": "2H", "quadrupole_coupling_size_MHz": 0.205, "highest_NQR_line_MHz": 0.157}, "H11": {"Vzz_1e21_V_per_m2": 2.93, "asymmetry": 0.07, "isotope": "2H", "quadrupole_coupling_size_MHz": 0.202, "highest_NQR_line_MHz": 0.155}, "H12": {"Vzz_1e21_V_per_m2": 2.83, "asymmetry": 0.07, "isotope": "2H", "quadrupole_coupling_size_MHz": 0.196, "highest_NQR_line_MHz": 0.15}, "H13": {"Vzz_1e21_V_per_m2": 2.64, "asymmetry": 0.09, "isotope": "2H", "quadrupole_coupling_size_MHz": 0.182, "highest_NQR_line_MHz": 0.141}, "H14": {"Vzz_1e21_V_per_m2": 2.85, "asymmetry": 0.04, "isotope": "2H", "quadrupole_coupling_size_MHz": 0.197, "highest_NQR_line_MHz": 0.149}, "H15": {"Vzz_1e21_V_per_m2": 3.29, "asymmetry": 0.19, "isotope": "2H", "quadrupole_coupling_size_MHz": 0.227, "highest_NQR_line_MHz": 0.181}, "H16": {"Vzz_1e21_V_per_m2": 2.75, "asymmetry": 0.03, "isotope": "2H", "quadrupole_coupling_size_MHz": 0.19, "highest_NQR_line_MHz": 0.144}, "O1": {"Vzz_1e21_V_per_m2": 16.9, "asymmetry": 0.61, "isotope": "17O", "quadrupole_coupling_size_MHz": 10.5, "highest_NQR_line_MHz": 2.95}, "O2": {"Vzz_1e21_V_per_m2": -14.5, "asymmetry": 0.27, "isotope": "17O", "quadrupole_coupling_size_MHz": 8.98, "highest_NQR_line_MHz": 2.66}, "N1": {"Vzz_1e21_V_per_m2": -5.53, "asymmetry": 0.8, "Vzz_axis": "at 86° to the line to its nearest atom, an H", "isotope": "14N", "quadrupole_coupling_size_MHz": 2.73, "highest_NQR_line_MHz": 2.6}, "N2": {"Vzz_1e21_V_per_m2": -7.04, "asymmetry": 0.37, "Vzz_axis": "at 89° to the line to its nearest atom, an H", "isotope": "14N", "quadrupole_coupling_size_MHz": 3.48, "highest_NQR_line_MHz": 2.94}, "S": {"Vzz_1e21_V_per_m2": 20.1, "asymmetry": 0.88, "isotope": "33S", "quadrupole_coupling_size_MHz": 33.8, "highest_NQR_line_MHz": 19.0}}}, "structure": {"cell": {"a": 7.055, "b": 7.722, "c": 14.322, "alpha": 94.68, "beta": 101.23, "gamma": 113.27}, "sites": [["C", "2i", 0.1634, 0.0741, 0.2938], ["C", "2i", 0.1901, 0.1862, 0.1145], ["C", "2i", 0.197, 0.3091, 0.1936], ["C", "2i", 0.2058, 0.25, 0.0276], ["C", "2i", 0.2155, 0.4937, 0.1837], ["C", "2i", 0.2295, 0.555, 0.0966], ["C", "2i", 0.2276, 0.435, 0.0172], ["C", "2i", 0.2389, 0.4889, 0.9217], ["C", "2i", 0.2469, 0.8416, 0.6248], ["C", "2i", 0.2506, 0.8647, 0.5301], ["C", "2i", 0.2639, 0.6816, 0.6575], ["C", "2i", 0.2691, 0.7292, 0.4671], ["C", "2i", 0.2803, 0.5677, 0.499], ["C", "2i", 0.2779, 0.5405, 0.5938], ["C", "2i", 0.2881, 0.3639, 0.6261], ["C", "2i", 0.3148, 0.7675, 0.8355], ["H", "2i", 0.0171, 0.9659, 0.245], ["H", "2i", 0.1551, 0.0672, 0.3686], ["H", "2i", 0.1383, 0.2707, 0.6415], ["H", "2i", 0.1757, 0.0431, 0.1206], ["H", "2i", 0.2047, 0.1566, 0.9666], ["H", "2i", 0.2141, 0.5852, 0.2447], ["H", "2i", 0.2287, 0.5092, 0.7634], ["H", "2i", 0.2361, 0.6961, 0.0908], ["H", "2i", 0.2336, 0.9475, 0.6738], ["H", "2i", 0.2404, 0.9908, 0.5061], ["H", "2i", 0.2751, 0.7496, 0.3934], ["H", "2i", 0.2906, 0.4596, 0.4494], ["H", "2i", 0.3016, 0.0521, 0.2821], ["H", "2i", 0.3186, 0.2827, 0.5696], ["H", "2i", 0.359, 0.7776, 0.9794], ["H", "2i", 0.4136, 0.3966, 0.6919], ["O", "2i", 0.186, 0.2626, 0.2814], ["O", "2i", 0.1929, 0.3679, 0.8491], ["N", "2i", 0.2626, 0.6473, 0.7523], ["N", "2i", 0.3016, 0.6809, 0.9168], ["S", "2i", 0.396, 0.0054, 0.8516]], "relaxed_in": "r²SCAN+rVV10", "starting_structure": "a measured one from the Crystallography Open Database"}, "ground_state": {"method": "r²SCAN+rVV10", "program": "dft", "energy_above_hull_meV_per_atom": 181, "magnetic_order": "none"}, "notes_on_the_results": {"notes": ["By Löwdin's projections, N1's p orbital along the axis of Vzz holds 1.53 electrons, and the two across it 1.25 each on average; N2's p orbital along the axis of Vzz holds 1.57 electrons, and the two across it 1.24 each on average. These counts move charge from anions to cations, so they compare only between sites with like neighbours, and to about 0.03 electron. In our tests such counts followed large changes of a gradient, but not always those of about 10%.", "Where the asymmetry is near 1, Vzz's sign and axis say little.", "The remaining notes are on the crystal's structure and ground state.", "Its volume ends 7% smaller than in the measured structure from which it began. The calculation leaves out thermal and zero-point expansion."]}, "run_times": {"this_property": ["r²SCAN+rVV10 single point with electric field gradients (74 atoms, 72 k-points): 52 s on 16 vCPUs (Intel Xeon).", "r²SCAN+rVV10 single point (74 atoms, 72 k-points): 2.0 min on 16 vCPUs (Intel Xeon).", "Together these used 46 vCPU-minutes."]}}